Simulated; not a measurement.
{"title": "The binding of In–Zn pairs in Ag", "host": {"structure": "face-centred cubic", "space_group": "Fm-3m (225)", "sites_in_the_supercell": 108, "its_shortest_side_Å": 12.3}, "method": "Plane-wave PAW DFT in VASP 6.6.1, at 0 K and with no zero-point energy, in one periodic supercell of the ideal crystal. The learned potential PET-MAD proposed starts, and r²SCAN relaxed them. PBEsol and RPBE are single points on those structures, scaled to each one's own volume, and might themselves prefer others. All three share r²SCAN's corrections for a denser k-mesh and for elastic images. Relaxations were at a fixed lattice, at 420 eV on a 2×2×2 shifted mesh. The pairs' began shaken, and any symmetry that they nearly ended with was then made exact. The guests' values are from final single points at 500 eV, on a 4×4×4 shifted mesh, with Gaussian smearing of 0.2 eV extrapolated to none. The denser mesh is 6×6×6 shifted, with r²SCAN's density held, so VASP warns of its stress and forces, which aren't used. The potential relaxed 15 placings of the pair, and r²SCAN 3 of those: the nearest few, and the potential's lowest. So a lower form, or a bound one further apart, can have been missed. No run with a guest had spin.", "definitions": "A binding energy is the total energy of the two lone guests' cells, less that of the pair's cell and the perfect one, so it's positive where they attract. It's corrected for each cell's elastic energy with its periodic images, by point dipoles in an anisotropic continuum, from r²SCAN's stresses and stiffness in all three methods. Each guest is on the site that r²SCAN found lowest for it alone, of those listed as tried, and may shift in a pair. Only the lowest place of each sort is given, and another, such as a second kind of void, can lie within 0.03 eV. The host lacks only the atoms that the guests replace. No further vacancy, antisite or third guest takes part, and nothing precipitates, though any of those may lie far lower. Spins are collinear, with no spin–orbit coupling. A relaxation volume is that by which the free crystal would swell, and a moment is that in the atom's own sphere. A guest's neighbours are the host's atoms up to 0.35 Å beyond its nearest. A lone guest's offset of under 0.1 Å from its site may only be left from a shaken start.", "lab_check": "Pairs of two substitutional guests narrowly missed one of our marks against measurements. For five first-neighbour pairs of In in Cu and Ag, measured by perturbed angular correlation (tabulated by Baumvol et al., Phys. Rev. B 22, 5115), r²SCAN's mean error is 0.032 eV, or 29% of their mean binding, where the mark was 30%. But its mean error in their differences is 78% of the mean difference, where the mark was 70%. The sign is right in those five, and in five of six others of In in Ag (measured by Sternik and Królas). The sixth, In–Mn, attracts in the lab, while r²SCAN finds next to no binding. No other host, and no non-metal guest, was checked.", "known_errors": "The cell's size is probably the largest error. Going from 108 to 256 atoms moved r²SCAN's binding energy of the closest pair by 0.004 eV (2%) for Al–Al in Cu and 0.005 (10%) for Cu–Cu in Al, but by 0.08 (48%) for Ti–O in Al, whose greatest fell by 0.06 (60%). So one of under about 0.1 eV may be the cell's, even where the methods agree. Relaxing at the coarser settings can leave 0.02 eV, which is 20% of a weak binding of 0.1 eV. In five cases, denser meshes moved r²SCAN's by up to 0.024 eV (at most 14% of a case's largest), and the other two methods', with the shared correction, by up to 0.04 (at most 42%). In two, a higher cutoff with harder datasets moved them by up to 0.008 eV (5%). Those tests moved a lone guest's relaxation volume by up to 1.3 Å³ (20%). A harder search with the same potential, from another seed, found no lower pair in 6 of 6 cases. All these tests were in Al or Cu, but for one of the self-consistent mesh in Mo. Halving the smearing moves a binding energy by 0.005 eV on average (5% of a weak one), and by up to 0.025. No second code has repeated these values.", "host's_volume_per_atom_Å³": {"r²SCAN": 17.31, "PBEsol": 16.64, "RPBE": 18.67}, "lone_guests_in_r²SCAN": {"In": {"site": "in place of Ag", "neighbours_Å": "12 Ag at 2.93", "off_its_site_Å": 0.0, "Bader_charge": 0.47, "relaxation_volume_Å³": 3.2, "principal_elastic_dipoles_eV": [2.1, 2.1, 2.1]}, "Zn": {"site": "in place of Ag", "neighbours_Å": "12 Ag at 2.87", "off_its_site_Å": 0.0, "Bader_charge": 0.33, "relaxation_volume_Å³": -4.0, "principal_elastic_dipoles_eV": [-2.6, -2.6, -2.6]}}, "pairs": [{"distance_Å": 3.01, "binding_energy_eV": {"r²SCAN": -0.03, "PBEsol": -0.06, "RPBE": -0.024}, "of_which_the_corrections_eV": {"for_images": -0.002, "to_the_densest_mesh": 0.014}, "r²SCAN": {"their_sites'_distance_Å": 2.9, "shared_neighbours": 4, "change_in_relaxation_volume_Å³": 1.3, "host's_largest_move_Å": 0.03, "In": {"neighbours_Å": "4 Ag at 2.91, 7 Ag at 2.93", "off_its_site_Å": 0.0, "Bader_charge": 0.43}, "Zn": {"neighbours_Å": "1 Ag at 2.79, 4 Ag at 2.83, 2 Ag at 2.88, 4 Ag at 2.93", "off_its_site_Å": 0.1, "Bader_charge": 0.3}}}, {"distance_Å": 4.13, "binding_energy_eV": {"r²SCAN": -0.008, "PBEsol": -0.02, "RPBE": 0.0}, "of_which_the_corrections_eV": {"for_images": -0.002, "to_the_densest_mesh": 0.003}, "r²SCAN": {"their_sites'_distance_Å": 4.11, "shared_neighbours": 4, "change_in_relaxation_volume_Å³": 1.1, "host's_largest_move_Å": 0.04, "In": {"neighbours_Å": "4 Ag at 2.92, 8 Ag at 2.93", "off_its_site_Å": 0.01, "Bader_charge": 0.47}, "Zn": {"neighbours_Å": "4 Ag at 2.87, 8 Ag at 2.88", "off_its_site_Å": 0.02, "Bader_charge": 0.33}}}, {"distance_Å": 5.03, "binding_energy_eV": {"r²SCAN": 0.008, "PBEsol": -0.003, "RPBE": 0.015}, "of_which_the_corrections_eV": {"for_images": -0.002, "to_the_densest_mesh": 0.013}, "r²SCAN": {"their_sites'_distance_Å": 5.03, "shared_neighbours": 2, "change_in_relaxation_volume_Å³": 1.0, "host's_largest_move_Å": 0.05, "In": {"neighbours_Å": "4 Ag at 2.92, 4 Ag at 2.93, 4 Ag at 2.94", "off_its_site_Å": 0.01, "Bader_charge": 0.46}, "Zn": {"neighbours_Å": "2 Ag at 2.86, 5 Ag at 2.87, 4 Ag at 2.88, 1 Ag at 2.89", "off_its_site_Å": 0.01, "Bader_charge": 0.33}}}], "greatest_binding_energy_of_these_eV": {"r²SCAN": 0.008, "PBEsol": -0.003, "RPBE": 0.015}, "the_methods'_agreement": {"the_closest_form": "repels in r²SCAN, PBEsol and RPBE", "each_method's_lowest_form": "is within 0.02 eV of no binding in r²SCAN, PBEsol and RPBE", "methods_that_prefer_another_form_than_r²SCAN's_by_over_0.02_eV": "none"}, "atoms_near_r²SCAN's_lowest_pair_Å": "In 0.00 0.00 0.00; Zn 2.06 -2.06 -4.10; Ag 2.07 -0.02 -2.09; Ag 0.02 -2.07 -2.09; Ag 2.06 -4.09 -2.08; Ag 4.09 -2.06 -2.08; Ag 2.06 -4.09 -6.13; Ag 4.09 -2.06 -6.13; Ag 4.09 -4.09 -4.10; Ag 2.06 -0.02 -6.13; Ag 0.02 -2.06 -6.13; Ag 4.09 -0.02 -4.11; Ag 0.02 -4.09 -4.11; Ag 0.02 -0.02 -4.11; Ag -2.07 0.00 -2.07; Ag 0.00 2.07 -2.07; Ag 2.07 2.07 0.00; Ag -2.07 -2.07 0.00; Ag 2.07 -2.07 0.01; Ag -2.07 2.07 0.01; Ag -2.07 0.00 2.08; Ag 0.00 2.07 2.08; Ag 2.07 0.00 2.08; Ag 0.00 -2.07 2.08", "run_times": ["a reference's energy against its size, by r²SCAN in VASP (1 atoms): 151 s on 32 vCPUs (AMD EPYC).", "a reference's energy against its size, by PBEsol in VASP (1 atoms): 57 s on 32 vCPUs (AMD EPYC).", "a reference's energy against its size, by RPBE in VASP (1 atoms): 54 s on 32 vCPUs (AMD EPYC).", "a relaxation by r²SCAN at the quick settings, in VASP, 6 runs (108 atoms): 757 to 2,266 s each on 32 vCPUs (AMD EPYC, Intel Xeon).", "the strained host, for its stiffness, by r²SCAN in VASP, 6 runs (1 atoms): 492 to 658 s each on 32 vCPUs (AMD EPYC).", "tests of the perfect cell for a distortion and a moment, by r²SCAN in VASP (108 atoms): 5,151 s on 32 vCPUs (Intel Xeon).", "a single point by r²SCAN at the final settings, and on a denser mesh with its density held, in VASP, 6 runs (108 atoms): 2,184 to 9,164 s each on 32 vCPUs (AMD EPYC).", "a search with the learned potential PET-MAD, 3 runs: 34 to 55 s each on 8 vCPUs (AMD EPYC, Intel Xeon).", "a single point by PBEsol at the final settings, in VASP, 6 runs (108 atoms): 362 to 1,737 s each on 32 vCPUs (AMD EPYC, Intel Xeon).", "a single point by RPBE at the final settings, in VASP, 6 runs (108 atoms): 410 to 2,692 s each on 32 vCPUs (AMD EPYC, Intel Xeon)."]}